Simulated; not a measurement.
{"material": "amorphous B₇₇C₁₂Si₆N₅ at 1.938 g/cm³", "nominal_atomic_percent": {"B": 77.0, "C": 12.0, "N": 5.0, "Si": 6.0}, "how_its_cells_were_made": "Learned potentials (NEPs) cooled 6 melts of about 100 atoms (starting temperature 2600 to 2900 K) at 5.8 to 6.4 K/ps, at the stated density. Of several coolings of each, the amorphous one of lowest energy was annealed by the learned potential PET-MAD. The amorphous ones were 6 from NEP89. VASP, in r²SCAN+rVV10 without spin, then relaxed each glass's atoms at 0 K. Springs hindered gas molecules from forming while it was hot. The density is an input. So fast a quench leaves far more dangling bonds than a real film has, and the composition may really crystallise or unmix.", "cell": "Number 4 of 6. One cell's values scatter about the glass's.", "atoms_in_the_cell": {"B": 77, "C": 12, "N": 5, "Si": 6}, "structure": {"method": "A learned potential's quench, last relaxed in r²SCAN+rVV10 by our DFT code.", "cubic_cell_side_angstrom": 10.135, "positions_angstrom": {"B": [[4.23, 1.74, 6.46], [3.29, 7.31, 8.31], [5.3, 4.47, 2.94], [9.44, 2.35, 9.24], [8.24, 0.17, 0.26], [1.67, 9.62, 7.89], [2.96, 8.97, 2.99], [4.47, 2.1, 0.48], [5.76, 4.34, 1.27], [9.67, 1.45, 7.75], [9.9, 0.59, 9.78], [7.12, 8.87, 0.15], [6.3, 8.93, 8.92], [1.61, 6.64, 8.35], [4.57, 6.09, 7.93], [6.91, 1.07, 7.72], [0.53, 3.51, 6.35], [2.44, 4.35, 3.9], [1.11, 0.5, 2.43], [0.92, 0.78, 5.48], [5.52, 1.8, 1.95], [2.98, 3.75, 7.86], [6.15, 2.8, 0.56], [5.33, 2.0, 4.95], [5.59, 9.34, 5.91], [7.13, 10.08, 6.32], [3.2, 3.35, 1.05], [3.79, 8.54, 9.6], [5.02, 2.76, 3.36], [0.4, 2.28, 0.48], [2.06, 8.06, 7.15], [7.06, 1.72, 5.93], [0.56, 8.22, 8.18], [2.88, 0.79, 2.73], [4.35, 10.04, 6.92], [2.27, 4.22, 6.15], [2.83, 2.41, 9.31], [5.43, 3.38, 6.16], [1.45, 2.03, 6.91], [7.17, 6.11, 4.45], [8.71, 2.18, 5.92], [9.58, 0.54, 6.27], [4.48, 0.39, 5.18], [4.71, 3.91, 0.03], [3.26, 6.53, 1.52], [2.21, 9.01, 0.45], [3.32, 9.06, 7.87], [2.15, 9.54, 5.07], [5.39, 8.76, 0.16], [5.94, 9.76, 7.6], [2.64, 7.22, 0.02], [1.85, 1.14, 4.12], [5.98, 7.69, 6.01], [9.06, 2.6, 1.37], [8.25, 1.16, 8.89], [1.16, 7.87, 9.72], [2.88, 10.03, 9.27], [5.85, 2.35, 7.25], [8.13, 3.12, 2.63], [8.5, 7.95, 5.34], [1.86, 2.58, 5.34], [1.44, 4.81, 7.82], [9.93, 1.03, 1.51], [6.47, 3.3, 2.34], [0.46, 3.12, 8.07], [4.33, 4.58, 8.64], [9.45, 6.71, 4.46], [4.94, 1.13, 8.05], [6.3, 0.5, 4.84], [4.16, 4.96, 1.53], [0.97, 9.57, 9.44], [3.81, 2.1, 2.18], [0.85, 4.9, 3.74], [9.31, 8.69, 7.38], [8.25, 1.18, 1.74], [3.6, 3.76, 2.83], [7.69, 2.03, 0.12]], "C": [[3.86, 1.28, 9.3], [2.11, 9.6, 1.92], [2.9, 2.6, 6.61], [3.27, 10.13, 4.14], [3.26, 7.4, 2.97], [0.94, 0.56, 7.04], [5.21, 6.61, 6.76], [8.57, 9.31, 6.29], [1.81, 3.04, 0.2], [5.75, 5.61, 3.99], [2.98, 5.22, 5.18], [1.71, 3.53, 8.89]], "N": [[7.21, 7.32, 5.32], [2.11, 8.21, 5.62], [0.67, 6.31, 4.1], [9.37, 3.4, 5.65], [8.47, 5.69, 4.11]], "Si": [[4.78, 5.19, 5.51], [2.27, 6.82, 4.55], [9.17, 4.07, 4.0], [6.72, 0.47, 2.86], [5.04, 6.91, 2.96], [6.29, 8.52, 1.89]]}}, "density": {"method": "It's an input.", "g_per_cm3": 1.94}, "pressure": {"method": "The static pressure at that density, in r²SCAN+rVV10 by our DFT code.", "known_error": "It was within 1.5 GPa of VASP's in 19 films. It depends on the quench, and isn't a prediction of a deposited film's stress.", "gpa": -6.1}, "thermal_conductivity": {"method": "Calculated by the harmonic theory of Allen and Feldman, in r²SCAN+rVV10 without spin, by our plane-wave PAW DFT code. That relaxed the cell's atoms again at its volume, to 0.003 eV/Å, and found its force constants by perturbation theory, at 500 eV and the k-point (¼, ¼, ¼). They were interpolated to 4×4×4 wavevectors, with the long-ranged forces of the Born charges. A mode's diffusivity sums its couplings to the others by the heat flux, and we gave that sum's delta function a Gaussian's standard deviation of 2 meV, which is four spacings of the lower half of the modes. The modes have Bose–Einstein statistics, and the structure is frozen at every temperature. Anharmonicity, the long free paths of sound waves, any electrons' heat and a film's interfaces are left out.", "known_error": "It failed its check, and can read far too low. For 17 films of silicon nitride, silicon and carbon at room temperature, it gave a median 0.7 of the measured value, and 0.4 to 1.0 for eight in ten. It told them apart no better than one constant does. Hydrogenated silicon came out at a third of the measured value, and a bulk diamond-like carbon at under a tenth. Three carbon films read 0.8 to 1.5 at room temperature, and 0.4 to 0.9 at 100 K.", "cautions": ["Some of these results are doubtful; see the notes after them."], "at_300_k_w_per_m_k": 1.09, "along_x_y_and_z_at_300_k_w_per_m_k": [1.2, 1.0, 1.06], "by_temperature_w_per_m_k": {"100 K": 0.35, "150 K": 0.592, "200 K": 0.8, "250 K": 0.962, "300 K": 1.09, "400 K": 1.25, "500 K": 1.35, "600 K": 1.41}, "notes_on_the_results": {"cautions": ["In this cell, halving or doubling the Gaussian changes the value at 100 K by 21%."]}}, "dielectric_response": {"method": "Perturbation theory in r²SCAN+rVV10 by our DFT code, on a shifted 2×2×2 mesh, with the ions' part from the harmonic modes at Γ. One soft mode can dominate that part in a cell.", "known_error": "These weren't checked against measurements, and defect levels in a quenched cell's gap can inflate them. In 16 cells the electronic constant was a median 7% above that of a method in VASP, and the static one 11%.", "electronic_dielectric_constant": 9.36, "static_dielectric_constant": 11.9, "mean_born_charges_e": {"B": 0.24, "C": -1.64, "N": -2.49, "Si": 2.23}}, "notes_on_the_results": {"remarks": ["The cells that count have small voids, as 3% of their volume lies over 2.5 Å from any atom."]}, "run_times": ["r²SCAN+rVV10 relaxation, perturbation theory with a field and Allen–Feldman sums in our DFT code (100 atoms): 511 s on 16 vCPUs (AMD EPYC)."]}